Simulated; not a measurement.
{"material": "amorphous Si₇₆Al₂₄ oxynitride with 18% N", "nominal_atomic_percent": {"Al": 8.81, "N": 11.39, "O": 51.91, "Si": 27.89}, "how_its_cells_were_made": "The learned potential PET-MAD-S 1.6 cooled 6 melts of about 99 atoms (starting temperature 4100 to 4400 K) at 90 to 97 K/ps, with its pressure corrected to DFT's, to 45% of their starting temperature, and then to 300 K in a few ps. VASP, in r²SCAN+rVV10 without spin, then relaxed each glass's atoms and volume at 0 K. Springs kept the hot anions from pairing. So fast a quench leaves more disorder than a real glass has, and the composition may really crystallise or unmix.", "cell": "Number 5 of 6. One cell's values scatter about the glass's.", "atoms_in_the_cell": {"Al": 9, "N": 11, "O": 51, "Si": 27}, "structure": {"method": "A learned potential's quench, last relaxed in r²SCAN+rVV10 by our DFT code.", "cubic_cell_side_angstrom": 10.729, "positions_angstrom": {"Al": [[6.15, 3.94, 4.38], [0.59, 5.9, 9.78], [8.35, 3.56, 5.85], [10.48, 1.68, 9.45], [10.56, 7.56, 3.8], [5.41, 8.48, 9.05], [0.39, 0.34, 2.27], [0.53, 5.59, 2.0], [8.49, 9.54, 1.11]], "N": [[8.04, 9.49, 10.03], [2.06, 0.79, 1.63], [7.3, 9.63, 2.45], [0.0, 5.3, 8.19], [3.81, 7.37, 5.32], [0.81, 7.74, 10.07], [2.85, 9.91, 5.62], [3.48, 1.56, 9.95], [6.4, 7.33, 10.13], [4.67, 10.53, 1.44], [1.06, 7.96, 5.02]], "O": [[2.25, 9.58, 8.5], [7.4, 7.4, 4.11], [6.23, 8.83, 7.56], [4.87, 10.02, 9.52], [8.89, 3.95, 2.28], [8.38, 4.5, 7.3], [6.36, 6.55, 6.3], [9.03, 6.68, 6.19], [9.06, 2.61, 4.59], [3.64, 7.65, 9.23], [10.54, 5.76, 3.75], [0.89, 2.34, 10.53], [0.59, 10.23, 6.52], [2.42, 1.17, 7.43], [0.66, 10.49, 3.84], [7.67, 4.89, 4.75], [7.47, 9.75, 5.33], [8.22, 10.65, 7.59], [10.44, 10.69, 9.16], [9.86, 1.51, 2.25], [9.42, 8.81, 3.77], [8.67, 1.42, 9.87], [2.26, 5.71, 1.82], [6.61, 2.89, 5.83], [5.87, 0.59, 6.79], [6.34, 3.49, 2.73], [4.49, 2.71, 7.55], [7.39, 3.57, 0.16], [2.01, 5.4, 5.03], [6.89, 2.52, 8.4], [8.73, 6.92, 8.77], [2.5, 5.48, 9.77], [9.02, 7.69, 0.6], [0.36, 7.44, 2.09], [6.19, 1.3, 10.63], [2.97, 3.45, 0.9], [4.61, 5.59, 0.56], [0.17, 3.93, 5.96], [2.07, 6.76, 7.34], [10.37, 2.55, 7.99], [2.58, 9.19, 0.48], [4.84, 4.86, 4.97], [2.11, 3.54, 8.08], [4.36, 5.7, 7.52], [2.93, 9.16, 3.07], [10.64, 5.23, 0.46], [10.31, 9.74, 1.2], [5.21, 9.39, 3.94], [7.02, 5.75, 1.54], [5.31, 7.84, 1.81], [0.53, 3.52, 3.37]], "Si": [[5.62, 9.39, 2.33], [1.16, 9.67, 5.09], [0.68, 4.61, 4.6], [2.32, 2.01, 0.45], [5.83, 6.63, 0.85], [5.94, 2.15, 7.15], [7.24, 2.28, 9.95], [3.15, 2.25, 8.34], [8.84, 10.58, 9.07], [3.11, 5.03, 0.67], [2.18, 6.91, 5.68], [7.65, 6.42, 5.35], [4.84, 6.13, 5.95], [7.85, 8.98, 3.96], [9.22, 5.84, 7.64], [4.79, 0.5, 10.54], [6.92, 10.06, 6.81], [10.65, 8.16, 0.71], [3.76, 8.95, 4.53], [8.01, 7.77, 9.93], [2.1, 10.38, 7.11], [3.17, 6.26, 8.42], [7.38, 4.17, 1.69], [0.54, 3.81, 7.59], [2.25, 8.62, 9.76], [3.03, 10.13, 1.75], [9.7, 2.83, 3.14]]}}, "density": {"method": "The volume that VASP's r²SCAN+rVV10 gave after the learned potential's quench.", "known_error": "It was 4% from the measured density (root mean square) in 45 oxide glasses and dense films.", "g_per_cm3": 2.65}, "thermal_conductivity": {"method": "Calculated by the harmonic theory of Allen and Feldman, in r²SCAN+rVV10 without spin, by our plane-wave PAW DFT code. That relaxed the cell's atoms again at its volume, to 0.003 eV/Å, and found its force constants by perturbation theory, at 500 eV and Γ. They were interpolated to 4×4×4 wavevectors, with the long-ranged forces of the Born charges. A mode's diffusivity sums its couplings to the others by the heat flux, and we gave that sum's delta function a Gaussian's standard deviation of 1.6 meV, which is four spacings of the lower half of the modes. The modes have Bose–Einstein statistics, and the structure is frozen at every temperature. Anharmonicity, the long free paths of sound waves, any electrons' heat and a film's interfaces are left out.", "known_error": "It usually reads low, and it failed its check on films. For about 55 bulk oxide glasses at room temperature, it gave a median 0.8 of the measured value, and 0.65 to 1.1 for eight in ten. About a quarter of those were measured as diffusivities, which we multiplied by our own heat capacities. For 19 oxide and nitride films the median was 0.8 too, but that range was 0.5 to 1.6, and it predicted the changes between one laboratory's films no better than assuming none. In–Zn and In–Ga–Zn oxides read 0.45 to 0.75, and no oxide of Hf or Zr could be checked. Other temperatures are nearly unchecked, and the cold values can be much lower still, as Si₃N₄'s was at 100 K.", "at_300_k_w_per_m_k": 1.07, "along_x_y_and_z_at_300_k_w_per_m_k": [1.04, 1.0, 1.16], "by_temperature_w_per_m_k": {"100 K": 0.469, "150 K": 0.695, "200 K": 0.859, "250 K": 0.979, "300 K": 1.07, "400 K": 1.19, "500 K": 1.27, "600 K": 1.32}}, "dielectric_response": {"method": "Perturbation theory in r²SCAN+rVV10 by our DFT code, on a shifted 2×2×2 mesh, with the ions' part from the harmonic modes at Γ. One soft mode can dominate that part in a cell.", "known_error": "These weren't themselves checked against measurements. In 356 oxide cells both constants were a median 2% above those of a method in VASP, whose static constant erred by about 25% against measured oxides. That one was 1.6 to 1.8 times too high for five of nine films with much La or Zr, and only 0.4 to 0.6 of the four highest measured constants, those of Nb₂O₅, SrTa₂O₆, LaLuO₃ and a bismuth borate.", "electronic_dielectric_constant": 2.64, "static_dielectric_constant": 6.0, "mean_born_charges_e": {"Al": 2.69, "N": -2.06, "O": -1.74, "Si": 3.23}}, "run_times": ["r²SCAN+rVV10 relaxation, perturbation theory with a field and Allen–Feldman sums in our DFT code (98 atoms): 363 s on 16 vCPUs (AMD EPYC)."]}